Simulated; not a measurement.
{"formula": "Ca8NiAu2", "space_group": "C2/m", "property": "relaxed structure and formation energy", "method": {"name": "r²SCAN", "program": "dft", "known_error": "On alloys and other crystals with few anions or none in our tests, it missed measured formation enthalpies by 0.05 eV per atom and volumes by 1.5% on average. Its competing phases and elements may have used any of our builds. Put on one zero, their energies agreed within 0.13 meV per atom in nine of ten, but about one magnetic run in fifty ended in another state."}, "notes": ["A learned potential took the relaxation's first steps, and DFT finished it. No distortion of lower symmetry was looked for, except any that an order of spins or orbitals brings, so the crystal may be unstable against one.", "The values with spin–orbit coupling rest on a further run, with no atom moved. All the others leave it out.", "The hull is built from a list of measured and predicted phases of these elements, in the same method. Most of those were relaxed by a learned potential and then loosely by DFT, which in a few left the potential's cell as it was.", "In our tests the cohesive energies of 22 transition metals missed by 0.4 eV per atom on average, and a compound carries its elements' errors in proportion.", "The states at the Fermi level are averaged over about 0.1 eV.", "A label such as Ca1 counts that element's sites, in the structure's order.", "The formation energy is relative to fcc Ca, ferromagnetic fcc Ni and fcc Au.", "Our list of phases has no other structure of this formula, so none was compared."], "values": {"formation_energy_eV_per_atom": -0.313, "energy_above_hull_meV_per_atom": 75, "cohesive_energy_eV_per_atom": 2.87, "band_gap_eV": 0.0, "states_at_fermi_level_per_eV_per_atom": 0.74, "unenhanced_sommerfeld_coefficient_mJ_per_K2_per_mol_of_atoms": 1.75, "density_g_per_cm3": 3.61, "volume_Å3_per_atom": 32.35, "magnetic_order": "none", "formation_energy_with_spin_orbit_eV_per_atom": -0.319, "band_gap_with_spin_orbit_eV": 0.0, "states_at_fermi_level_with_spin_orbit_per_eV_per_atom": 0.75, "dimensions_of_bonding": 3, "is_polar": false, "nearest_neighbours_Å": {"Ca–Ni": 2.74, "Ca–Au": 3.01}, "neighbours": {"Ca1": "2 Au at 3.03 Å (84° apart) and 6 Ca at 3.52 to 3.89 Å", "Ca2": "1 Ni at 2.91 Å, 3 Au (2 at 3.05 and 1 at 3.59 Å) and 4 Ca (2 at 3.81 and 2 at 3.87 Å)", "Ca3": "2 Au at 3.01 Å (84° apart) and 11 Ca at 3.52 to 4.14 Å", "Ca4": "2 Ni at 2.74 Å (95° apart), 1 Au at 3.57 Å and 6 Ca at 3.72 to 3.85 Å", "Ni": "6 Ca (4 at 2.74 and 2 at 2.91 Å) [octahedron, angles 85 to 95°]", "Au": "8 Ca (6 at 3.01 to 3.05 and 2 at 3.57 to 3.59 Å)"}, "lowest_mixture_of_other_formulas": [{"formula": "Ca5Au2", "space_group": "C2/c", "share_of_atoms": 0.636, "formation_energy_eV_per_atom": -0.573, "structure_is_from": "the Materials Project"}, {"formula": "Ca3Ni2", "space_group": "C2/m", "share_of_atoms": 0.227, "formation_energy_eV_per_atom": -0.102, "structure_is_from": "our own calculations"}, {"formula": "Ca", "share_of_atoms": 0.136}], "energy_above_that_mixture_meV_per_atom": 75}, "structure": {"cell": {"a": 18.508, "b": 4.035, "c": 9.627, "beta": 98.17}, "sites": [["Ca", "4i", 0.0985, 0, 0.5665], ["Ca", "4i", 0.1558, 0, 0.9849], ["Ca", "4i", 0.2885, 0, 0.6733], ["Ca", "4i", 0.4947, 0, 0.8056], ["Ni", "2a", 0, 0, 0], ["Au", "4i", 0.3173, 0, 0.2395]], "relaxed_in": "r²SCAN", "before_relaxation": {"source": "a calculated one from the Alexandria database", "space_group": "C2/m", "cell": {"a": 18.55, "b": 4.031, "c": 9.695, "beta": 99.51}, "sites": [["Ca", "4i", 0.0988, 0, 0.5668], ["Ca", "4i", 0.1571, 0, 0.9895], ["Ca", "4i", 0.2909, 0, 0.6692], ["Ca", "4i", 0.4952, 0, 0.8042], ["Ni", "2a", 0, 0, 0], ["Au", "4i", 0.3135, 0, 0.2359]]}}, "notes_on_the_results": {"notes": ["The relaxation ended with a net 0.16 μB in its cell of 11 atoms, which counts as only a trace, so the final run had no spin."]}, "run_times": {"relaxation_and_ground_state": ["The learned potential PET-OMat, first guess at the structure, which DFT may not use (11 atoms): 14 s on 4 vCPUs (Intel Xeon).", "r²SCAN single point, 2 runs (11 atoms): 13 s (108 k-points, light settings) and 28 s (24 k-points, spin-polarised) on 4 vCPUs (Intel Xeon).", "r²SCAN single point, 2 runs (11 atoms): 12 s (240 k-points) and 21 s (108 k-points, spin-polarised, light settings) on 16 vCPUs (Intel Xeon).", "r²SCAN relaxation (11 atoms, 108 k-points, spin-polarised, 5 steps): 1.7 min on 16 vCPUs (Intel Xeon).", "r²SCAN single point with band energies (11 atoms, 150 k-points, bands at 204 k-points): 29 s on 16 vCPUs (Intel Xeon).", "r²SCAN single point with density of states (11 atoms, 60 k-points, 480-point k-mesh for the density of states): 15 s on 16 vCPUs (Intel Xeon).", "r²SCAN+SOC single point with density of states (11 atoms, 60 k-points, 480-point k-mesh for the density of states): 99 s on 16 vCPUs (Intel Xeon).", "Together these used 78 vCPU-minutes."]}}